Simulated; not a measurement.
{"formula": "ZnSnP2O7", "space_group": "P-1", "property": "Bader charges", "method": {"name": "r²SCAN, with Bader's analysis of the density", "program": "our DFT code", "known_error": "In our tests on over 100 crystals, our DFT code's and VASP's mean charges of an element differed by 0.01 e in the median, and by about 0.3 e at most, in perchlorates, where our DFT code's match a calculation with all the electrons."}, "notes": ["Sites are numbered by element in the order of the structure's list, and are given only where an element's atoms differ by 0.05 e or more.", "A Bader charge is not an oxidation state: in a salt it's usually smaller, and in an alloy it also counts how the atoms share the space.", "Our own script averages the atoms' charges, and gives any maximum of the density on a bond between two like atoms of a non-metal or metalloid to those atoms.", "The values leave out spin–orbit coupling.", "The remaining notes are on the crystal's structure and ground state.", "The gap in r²SCAN is typically 20 to 30% too narrow, by our tests."], "caution": "The crystal's structure or ground state is in some doubt; see the notes after the results.", "values": {"mean_charges_e": {"Zn": 1.42, "Sn": 1.54, "P": 3.88, "O": -1.53}, "charges_of_unlike_sites_e": {"O1": -1.55, "O2": -1.49, "O3": -1.53, "O4": -1.53, "O5": -1.5, "O6": -1.51, "O7": -1.61}, "mean_basin_volumes_Å3": {"Zn": 11.6, "Sn": 22.2, "P": 2.8, "O": 16.5}}, "structure": {"cell": {"a": 6.36, "b": 7.093, "c": 7.469, "alpha": 86.88, "beta": 73.12, "gamma": 77.52}, "sites": [["Zn", "2i", 0.0649, 0.2923, 0.4325], ["Sn", "2i", 0.2096, 0.82, 0.9048], ["P", "2i", 0.2242, 0.3762, 0.7829], ["P", "2i", 0.3332, 0.8852, 0.3193], ["O", "2i", 0.0906, 0.2965, 0.9604], ["O", "2i", 0.0845, 0.4422, 0.6424], ["O", "2i", 0.1859, 0.8332, 0.5058], ["O", "2i", 0.3036, 0.7869, 0.1558], ["O", "2i", 0.317, 0.1031, 0.2965], ["O", "2i", 0.3423, 0.5307, 0.8125], ["O", "2i", 0.4123, 0.1993, 0.6741]], "relaxed_in": "r²SCAN", "starting_structure": "a calculated one from the Alexandria database"}, "ground_state": {"method": "r²SCAN", "program": "our DFT code", "energy_above_hull_meV_per_atom": 52, "magnetic_order": "none"}, "notes_on_the_results": {"notes": ["The remaining notes are on the crystal's structure and ground state.", "Another structure of this formula, one from the Materials Project in space group P2_1/c, lies 20 meV per atom below the crystal."]}, "run_times": {"this_property": ["Our DFT code, r²SCAN single point with Bader charges (22 atoms, 140 k-points): 24 s on 16 vCPUs (AMD EPYC)."]}}